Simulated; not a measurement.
{"formula": "In7AlAs8", "space_group": "F-43m", "property": "core-level binding energy in X-ray photoemission", "of": {"line": "As 3d5/2"}, "method": {"name": "HSE06 without the valence electrons' spin–orbit coupling, with a core electron taken out of one atom in a supercell of 64 atoms, and the valence electrons relaxed (ΔSCF)", "program": "dft", "known_error": "In our tests without moments, this calculation in HSE06 put 15 measured lines of elements past Ti too low by 0.4 to 2.8 eV, so only differences between one element's crystals should be set against measurements."}, "notes": ["The hole leaves the supercell charged. The DFT code adds 0.14 eV for its periodic images, with the electrons' permittivity of 12.0 that it gives in r²SCAN.", "Counted from the valence band's top, an energy tells as much of that top as of the atom's charge, and a spectrum that is counted from the Fermi level would lie higher.", "The sites of As are numbered as the structure lists them, and a value without a site is the mean over its atoms.", "The energies are the calculation's own, with no measured line to set their scale. In the supercell, the DFT code's search for a lower state of the electrons was off. Satellites, vibrations and surfaces are left out."], "caution": "The crystal's structure or ground state is in some doubt; see the notes after the results.", "values": {"binding_energy_from_the_valence_band_top_eV": 39.75, "binding_energy_from_the_valence_band_top_by_site_eV": {"As1": 39.8, "As2": 39.69}, "counted_from": "the valence band's top"}, "structure": {"cell": {"a": 12.055}, "sites": [["In", "4a", 0, 0, 0], ["In", "24g", 0.0007, 0.25, 0.25], ["Al", "4b", 0.5, 0.5, 0.5], ["As", "16e", 0.3804, 0.3804, 0.3804], ["As", "16e", 0.875, 0.875, 0.875]], "relaxed_in": "r²SCAN+rVV10", "starting_structure": "an ordered model of a disordered alloy, made by putting other elements into a structure from the Materials Project or the Crystallography Open Database and relaxing it with the learned potential PET-OMat"}, "ground_state": {"method": "r²SCAN+rVV10", "program": "dft", "energy_above_hull_meV_per_atom": 8, "magnetic_order": "none"}, "notes_on_the_results": {"notes": ["The same calculation in plain r²SCAN gives a mean of 40.81 eV. Part of that difference is the core's own, and alike in all of the element's crystals.", "The remaining notes are on the crystal's structure and ground state.", "In r²SCAN+rVV10, a gap as narrow as this crystal's is often half the real one, or less."]}, "run_times": {"this_property": ["HSE06 single point (16 atoms, 16 k-points): 36 s on 16 vCPUs (AMD EPYC).", "r²SCAN DFPT permittivity and Born charges with their ground state (16 atoms, 4×4×4 k-mesh, 7×7×7 k-mesh for the density and further k-points of its own for the field's response): 75 s on 16 vCPUs (AMD EPYC).", "pydefect, image-charge correction: 2 s on 4 vCPUs (AMD EPYC).", "HSE06 ΔSCF core-level binding energy from a ground state and a spin-polarised core-hole run, 2 runs (64 atoms, 4 k-points): 40 min each on 32 vCPUs (AMD EPYC).", "r²SCAN+rVV10 single point (16 atoms, 16 k-points): 9 s on 4 vCPUs (AMD EPYC).", "r²SCAN single point (16 atoms, 16 k-points): 7 s on 4 vCPUs (AMD EPYC).", "r²SCAN ΔSCF core-level binding energy from a ground state and a spin-polarised core-hole run, 2 runs (64 atoms, 4 k-points): 74 s to 4.2 min each on 16 vCPUs.", "Together these used 45 vCPU-hours."]}}